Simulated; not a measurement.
{"formula": "Cr3TaS8", "space_group": "R-3m", "property": "lattice thermal conductivity", "of": {"temperature_K": 300}, "method": {"name": "harmonic phonons by finite displacements in r²SCAN", "program": "Our DFT code for the forces and phonopy 4.13 for the interpolation, with our own scripts for the force constants and sums", "known_error": "In our tests of r²SCAN, 11 of 136 crystals with a measured structure had an imaginary mode, and in 7 crystals whose lowest mode was at 20i to 73i cm⁻¹, VASP's lay within 9 cm⁻¹ of it."}, "notes": ["The electrons are smeared by 0.15 eV, which weakens any anomaly that comes from the Fermi surface.", "The k-points can move a metal's low modes far: in our tests a denser mesh raised one by half in one metal, and made a large imaginary one real in another.", "Wavevectors q are in the reciprocal axes of the conventional cell.", "The values leave out spin–orbit coupling.", "The remaining notes are on the crystal's structure and ground state.", "Without a U, r²SCAN can turn an insulating sulfide or selenide with moments into a metal, as r²SCAN did GaV₄S₈ in our tests, though most such metals had no gap in HSE06 either.", "r²SCAN can give a metal moments that are too large, or that the real one lacks, and can choose the wrong order."], "values": {"conductivity_W_per_m_K": null}, "structure": {"cell": {"a": 6.918, "c": 16.445}, "sites": [["Cr", "9d", 0.5, 0, 0.5], ["Ta", "3a", 0, 0, 0], ["S", "6c", 0, 0, 0.2448], ["S", "18h", 0.1679, 0.8321, 0.5807]], "relaxed_in": "r²SCAN", "starting_structure": "a calculated one from the Materials Project"}, "ground_state": {"method": "r²SCAN", "program": "our DFT code", "energy_above_hull_meV_per_atom": 87, "magnetic_order": "ferromagnetic"}, "notes_on_the_results": {"notes": ["No conductivity was calculated, since the Boltzmann equation needs every phonon to be real.", "There are imaginary modes at 1 of the 4 wavevectors that were calculated. The lowest calculated mode is 21i cm⁻¹ at q = (1/2, 0, 1/2). It has 58% of its kinetic energy on Ta and 34% on Cr, and moves the atoms mostly perpendicular to c. So in r²SCAN the crystal would distort at 0 K, but that functional can invent such a mode in a magnetic metal. In our test it gave a stable ferromagnet (hcp Co) a mode of about 250i cm⁻¹ in two codes, where PBEsol has a real one at 266 cm⁻¹."]}, "run_times": {"this_property": ["Our DFT code, r²SCAN single point, 54 runs (spin-polarised): from 23 s (12 atoms, 784 k-points) to 5.7 min (24 atoms, 392 k-points) on 16 vCPUs, summing to 2.3 h.", "phonopy, phonon spectrum and thermal properties from given force constants (12 atoms): 2 s on 4 vCPUs (Intel Xeon).", "phonopy, phonon density of states from given force constants (12 atoms): 2 s on 4 vCPUs (Intel Xeon).", "Together these used 36 vCPU-hours."]}}